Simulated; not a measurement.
{"formula": "LaZnAlGe2", "space_group": "P3m1", "property": "optical response and colour of a metal", "method": {"name": "r²SCAN", "program": "dft", "known_error": "In our tests on 21 metals, its reflectance near 633 nm missed the measured one by 4 percentage points in the median, but by 19 to 28 in copper, TiN and AuAl₂, and in an earlier test by 38 in VN."}, "notes": ["The spectrum is that of independent particles, without local fields or spin–orbit coupling. The free electrons' damping isn't calculated, but taken as 0.1 eV. The transitions between bands are smeared by 0.1 eV, and their lifetimes, which would smooth peaks and dips, are left out.", "A reflectance is a flat surface's at normal incidence, and the colour is that of its mirror reflection in daylight. They and ε are means over polarisations. The film is free-standing and has that mean ε, and the sunlight is AM1.5G. The sphere is far smaller than the wavelength, and a value for a range is a mean over photon energy. The dip is the lowest clear local minimum from 390 to 750 nm, and its place is only rough.", "r²SCAN misplaces the f levels of La, so the transitions from or to them are unreliable.", "The lowest plasmon is taken as the first energy at which ε₁ rises through zero with an ε₂ under 2, or under 5 if that zero is sharp. The strongest peak of energy loss can lie far higher. Over 8 eV ε₁ often grazes zero, so the plasmon can be many eV wide, and another zero could have counted. Its energy hasn't been tested against measurement."], "structure": {"cell": {"a": 4.25, "c": 7.118}, "sites": [["La", "1a", 0, 0, 0], ["Zn", "1b", "1/3", "2/3", 0.3482], ["Al", "1c", "2/3", "1/3", 0.6163], ["Ge", "1b", "1/3", "2/3", 0.7298], ["Ge", "1c", "2/3", "1/3", 0.2593]], "relaxed_in": "r²SCAN", "starting_structure": "a guess, made by putting other elements into another crystal's structure, and relaxing or resizing it with learned potentials"}, "values": {"unscreened_plasma_energy_of_free_electrons_eV": 1.65, "polarisation_of_plasmon_and_onset": "none, as they are those of the mean ε", "lowest_plasmon_eV": 14.16, "interband_onset_eV": null, "reflectance_percent": {"450 nm": 51, "550 nm": 48, "633 nm": 46, "650 nm": 46}, "permittivity_at_633_nm": {"ε1": 13, "ε2": 17}, "dip_in_reflectance": {"wavelength_nm": 650, "reflectance_percent": 46}, "interband_ε2": {"0.5 eV": 2.9, "0.75 eV": 12, "1 eV": 21, "1.25 eV": 20, "1.5 eV": 20, "2 eV": 17, "3 eV": 18, "5 eV": 9.6}, "colour_CIELAB": {"L*": 75, "a*": -1, "b*": -3, "C*": 4}, "sunlight_absorbed_by_an_opaque_piece_percent": 51, "daylight_through_a_10_nm_film_percent": 22, "width_of_hyperbolic_range_eV": 0.0, "absorption_of_a_small_sphere_in_water_um2_per_um3": {"400 to 700 nm": 9.7, "700 to 1350 nm": 3.6}, "mean_interband_ε2_from_800_to_2500_nm": 16}, "ground_state": {"method": "r²SCAN", "program": "dft", "energy_above_hull_meV_per_atom": 0, "magnetic_order": "none"}, "notes_on_the_results": {"notes": ["The free electrons' plasma energy is 1.65 eV (1.6 across c and 1.7 along c). The mean ε₁ first rises through zero at 0.32 eV, but with an ε₂ of 10 that is too damped to count as a plasmon. The lowest zero that is sharp, or has little loss, is the plasmon at 14.16 eV.", "Up to 8 eV, the mean ε₂ of the transitions between bands has local peaks of 21 at 1.1 eV, 24 at 2.5 eV and 19 at 3.8 eV. It is already over 1 at 0.3 eV, the lowest energy that is looked at, so no onset is given. A clear window, in which it stays under 1 just above the plasmon, is looked for only where the plasmon lies under 5 eV.", "The absorption of a small sphere of it in water has no strong, clear peak between 0.5 and 5 eV, but rises to 55 μm² per μm³ by 5 eV. The sphere's plasmon needs ε₁ near −3.5 and a small ε₂.", "From 3.78 eV to 4.10 eV, ε₁ is negative for one polarisation and positive for another, and that is the widest of several such stretches. But to count as hyperbolic it has to be larger in size than ε₂ in both, and no such range is 0.05 eV wide. Within that stretch it comes nearest at 3.92 eV, where ε is −3.4 + 19i across c and 3.5 + 20i along c."]}, "run_times": {"this_property": ["r²SCAN single point with independent-particle optics (5 atoms, 600 k-points, 72 bands, k·p interpolation between the k-points): 51 s on 4 vCPUs (AMD EPYC)."]}}